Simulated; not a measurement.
{"formula": "Ba4Ta3VO12", "space_group": "Im-3m", "property": "orbital make-up of the electronic states", "method": {"name": "r²SCAN+U (U = 1 eV on V), with Löwdin's projections of the states", "program": "our DFT code", "known_error": "In our tests on eleven compounds of Cr to Ni, VASP's U, which acts on other orbitals than our DFT code's, gave the d states 1 to 9 points more of the valence edge, in one made the lowest empty state another band's, and moved the d states' centre up by up to 0.4 eV and the anion's p down by up to 0.6 in the five where those were compared, while another choice of orbitals often changes a share by 10 to 60% of itself."}, "notes": ["Our DFT code projects the states on free atoms' orbitals, made orthogonal by Löwdin's method, and our own script averages over energy, so counts and shares are approximate.", "A shell's centre is the mean energy of the middle 80% of its filled states, over all its element's atoms, and its marks are the means around their 10% and 90% points. Its count includes its share of the bonds, so a formally empty shell has one too.", "What a shell has below the lowest energy that is counted, as in the 2s bands of N, O and F, is left out, so its count can be short.", "Energies are from the Fermi level, and states are counted down to −12 eV, or −17 for Ba 5p. A shell may have gaps between its marks, so its centre is a mean and needn't be a level. Weight in a distant band can pull a mark far out, and the centre too.", "The U lowers the filled states of the shell that it acts on and raises the empty ones, so these figures depend on its size.", "Densities of states are of both spins, and are converged to about 5%, except beside narrow peaks and in dips. Those at the Fermi level are averaged over about 0.1 eV, so beside a steep edge they take in its tail.", "The rest of the states lies in shells that aren't named, such as most elements' outer s, or in no orbital, as between the atoms. Most metals' empty p shells aren't projected on, so their neighbours' counts and shares take in part of that weight.", "The empty d shell of Ba is projected on for the shares, and not for the counts.", "The d shell of Ba is wide enough to take in part of the neighbours' states, so its weight at the Fermi level can be too high.", "These states are calculated without spin–orbit coupling, which would split Ba 5p and Ta 5d.", "The remaining notes are on the crystal's structure and ground state.", "r²SCAN+U can choose the wrong magnetic order, or give one to a crystal that really has none."], "caution": "The crystal's structure or ground state is in some doubt; see the notes after the results.", "values": {"filled_shells": {"Ba 5p": {"electrons_per_atom": 5.9, "centre_eV": -14.16, "lower_mark_eV": -14.5, "upper_mark_eV": -12.6}, "Ta 5d": {"electrons_per_atom": 2.5, "centre_eV": -6.62, "lower_mark_eV": -8.5, "upper_mark_eV": -1.4}, "V 3d": {"electrons_per_atom": 3.4, "centre_eV": -2.27, "lower_mark_eV": -6.3, "upper_mark_eV": -1.0}, "O 2p": {"electrons_per_atom": 5.0, "centre_eV": -5.87, "lower_mark_eV": -7.9, "upper_mark_eV": -4.4}}, "states_at_the_fermi_level_per_eV_per_atom": 0.14, "mean_states_per_eV_per_atom_in_ranges_from_the_fermi_level": {"−1.5 to 0 eV": 0.13, "−0.3 to 0 eV": 0.12, "0 to 0.3 eV": 0.2, "0 to 1.5 eV": 0.28}, "shares_at_the_fermi_level_percent": {"Ta 5d": 75, "O 2p": 15, "Ba 5d": 5, "V 3d": 3, "the rest": 2}, "states_at_the_fermi_level_per_eV_per_atom_of_its_element": {"Ba 5d": 0.034, "Ta 5d": 0.71, "V 3d": 0.086, "O 2p": 0.037}}, "structure": {"cell": {"a": 8.18}, "sites": [["Ba", "8c", 0.25, 0.25, 0.25], ["Ta", "6b", 0, 0.5, 0.5], ["V", "2a", 0, 0, 0], ["O", "12d", 0.25, 0, 0.5], ["O", "12e", 0.2597, 0, 0]], "relaxed_in": "r²SCAN+U (U = 1 eV on V)", "starting_structure": "a calculated one from the Alexandria database"}, "ground_state": {"method": "r²SCAN+U", "program": "our DFT code", "energy_above_hull_meV_per_atom": 29, "magnetic_order": "ferromagnetic"}, "notes_on_the_results": {"notes": ["Within 1.5 eV of the Fermi level the density of states, per eV and atom and averaged over about 0.1 eV, is highest (0.58) at +0.50 eV. It stays above half of that from +0.33 to +0.68 eV. Unaveraged, it is under 0.002, as in a gap or a very light band, from about −0.93 to −0.58 eV.", "The remaining notes are on the crystal's structure and ground state.", "The V ions lie on a symmetry axis and, by a rough count from the net moment, may have their d level partly filled. Uniform strains that split it led to no clearly lower state, but no run started from a Jahn–Teller distortion that alternates from ion to ion. So r²SCAN+U could have missed a gap that needs such a distortion, or an order of the orbitals or charges.", "The electrons with a U may settle in several states, and this is the lowest that a search found in this cell.", "The ground state's Fermi level lies about 0.6 eV above a gap of about 0.4 eV, with 1 electron between them for every 20 atoms.", "The crystal comes out as a metal with its U, which suits insulators: a U favours moments, and an order of charges or orbitals that would open a gap can be missed."]}, "run_times": {"this_property": ["Our DFT code, r²SCAN+U single point with density of states, 2 runs (20 atoms, 6×6×6 k-mesh, 12×12×12 k-mesh for the density of states, spin-polarised): 41 to 42 s each on 16 vCPUs (AMD EPYC).", "Of these, the runs added for the analysis of the shells (methods run: r²SCAN+U) used 11 vCPU-minutes.", "Of these, the runs added for the analysis of the Fermi level (methods run: r²SCAN+U) used 11 vCPU-minutes.", "A calculation may also rest on runs that weren't added for it."]}}